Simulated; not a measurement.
{"formula": "Ba2CaPd4Sb3", "space_group": "P-4m2", "property": "orbital make-up of the electronic states", "method": {"name": "r²SCAN+rVV10, with Löwdin's projections of the states", "program": "our DFT code", "known_error": "In our tests on 61 crystals, our DFT code and VASP agreed within 0.05 eV on a centre and 1 point on a share nine times in ten, but another choice of orbitals often changes a share by 10 to 60% of itself, and typically moves a centre by 0.1 eV, or by 0.3 for an early metal's d and 0.7 for a metal's p."}, "notes": ["Our DFT code projects the states on free atoms' orbitals, made orthogonal by Löwdin's method, and our own script averages over energy, so counts and shares are approximate.", "A shell's centre is the mean energy of the middle 80% of its filled states, over all its element's atoms, and its marks are the means around their 10% and 90% points. Its count includes its share of the bonds, so a formally empty shell has one too.", "Energies are from the Fermi level, and states are counted down to −12 eV, or −17 for Ba 5p, Sb 5s and Sb 5p. A shell may have gaps between its marks, so its centre is a mean and needn't be a level. Weight in a distant band can pull a mark far out, and the centre too.", "Densities of states are of both spins, and are converged to about 5%, except beside narrow peaks and in dips. Those at the Fermi level are averaged over about 0.1 eV, so beside a steep edge they take in its tail.", "The rest of the states lies in shells that aren't named, such as most elements' outer s, or in no orbital, as between the atoms. Most metals' empty p shells aren't projected on, so their neighbours' counts and shares take in part of that weight.", "The empty d shells of Ba and Ca are projected on for the shares, and not for the counts.", "The d shells of Ba and Ca are wide enough to take in part of the neighbours' states, so their weight at the Fermi level can be too high.", "These states are calculated without spin–orbit coupling, which would split Ba 5p and Sb 5p."], "values": {"filled_shells": {"Ba 5p": {"electrons_per_atom": 6.0, "centre_eV": -13.59, "lower_mark_eV": -13.7, "upper_mark_eV": -12.9}, "Pd 4d": {"electrons_per_atom": 9.5, "centre_eV": -3.08, "lower_mark_eV": -4.3, "upper_mark_eV": -1.7}, "Sb 5s": {"electrons_per_atom": 1.7, "centre_eV": -9.66, "lower_mark_eV": -10.2, "upper_mark_eV": -5.3}, "Sb 5p": {"electrons_per_atom": 4.0, "centre_eV": -2.95, "lower_mark_eV": -4.8, "upper_mark_eV": -0.5}}, "states_at_the_fermi_level_per_eV_per_atom": 0.48, "mean_states_per_eV_per_atom_in_ranges_from_the_fermi_level": {"−1.5 to 0 eV": 0.56, "−0.3 to 0 eV": 0.46, "0 to 0.3 eV": 0.39, "0 to 1.5 eV": 0.38}, "shares_at_the_fermi_level_percent": {"Sb 5p": 35, "Pd 4d": 26, "Ba 5d": 21, "Ca 3d": 4, "Sb 5s": 2, "the rest": 12}, "states_at_the_fermi_level_per_eV_per_atom_of_its_element": {"Ba 5d": 0.51, "Ca 3d": 0.21, "Pd 4d": 0.31, "Sb 5s": 0.035, "Sb 5p": 0.55}}, "structure": {"cell": {"a": 4.704, "c": 11.11}, "sites": [["Ba", "2g", 0, 0.5, 0.2665], ["Ca", "1a", 0, 0, 0], ["Pd", "1c", 0.5, 0.5, 0.5], ["Pd", "1d", 0, 0, 0.5], ["Pd", "2g", 0, 0.5, 0.8604], ["Sb", "1b", 0.5, 0.5, 0], ["Sb", "2g", 0, 0.5, 0.6205]], "relaxed_in": "r²SCAN+rVV10", "starting_structure": "a calculated one from the Alexandria database"}, "ground_state": {"method": "r²SCAN+rVV10", "program": "our DFT code", "energy_above_hull_meV_per_atom": 21, "magnetic_order": "none"}, "notes_on_the_results": {"notes": ["Within 1.5 eV of the Fermi level the density of states, per eV and atom and averaged over about 0.1 eV, is highest (0.79) at −0.90 eV. It stays above half of that from −1.38 to +0.13 eV. Within 1.5 eV of the Fermi level it is lowest (0.25) at +0.90 eV."]}, "run_times": {"this_property": ["Our DFT code, r²SCAN+rVV10 single point with density of states, 2 runs (10 atoms, 256 k-points, 1,176-point k-mesh for the density of states): 39 to 49 s each on 16 vCPUs (AMD EPYC).", "Of these, the runs added for the analysis of the shells (methods run: r²SCAN+rVV10) used 13 vCPU-minutes.", "Of these, the runs added for the analysis of the Fermi level (methods run: r²SCAN+rVV10) used 10 vCPU-minutes.", "A calculation may also rest on runs that weren't added for it."]}}